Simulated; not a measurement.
{"formula": "GdPuH2I4", "space_group": "P-6m2", "property": "magnetic ground state among collinear orders", "method": {"name": "r²SCAN+rVV10", "program": "dft", "known_error": "On compounds of Ce, Yb and the actinides in our tests, it told rightly whether a magnet has a net moment or is an antiferromagnet in 29 of 41, and gave moments to 30 of 43 that have no magnetic order."}, "notes": ["The moments are spins alone, and a site's is that within a sphere whose radius is about 0.4 of its atom's shortest bond.", "A partly filled 5f shell has several states in r²SCAN, and a calculation can end in one that is up to 0.1 eV per atom above the lowest, with another gap and another ranking of the magnetic orders.", "The moments on plutonium are the spins alone, without the orbital moment, which opposes the spin and is usually as large or larger. The real moments on plutonium, and their order, may be quite different, or they may vanish. With five 5f electrons plutonium's real moment is about 1 μB at most, and with six it is zero, so a larger spin here doesn't mean a larger real moment.", "r²SCAN puts the filled 5f levels of plutonium too high and the empty ones too low, so the real gap may be much wider than r²SCAN's, as it was by 1.5 to 2 eV in our tests of three dioxides. Spin–orbit coupling, which is left out, splits the 5f bands of plutonium, and may change the band gap markedly.", "The nearest spins form triangles, whose three spins can't all be opposed. So a non-collinear order, which this search leaves out, may be lower."], "caution": "Some of these results are doubtful; see the notes after them.", "values": {"magnetic_order": "antiferromagnetic", "kind_of_order_is_decided_in_this_method": true, "net_moment_μB_per_formula_unit": 0.0, "site_moments_μB": {"Gd": [6.9, -6.9], "Pu": [4.4, -4.4]}, "list_of_orders_from_another_structure_or_filling": [{"order": "spins opposed in 2/3 of the Pu–Pu pairs at 4.03 Å, 2/3 at 6.98 Å, 2/3 of the Gd–Gd pairs at 4.03 Å and half of the Gd–Pu pairs at 7.74 Å", "energy_meV_per_magnetic_atom": -31}, {"order": "the ground state's order (spins opposed in 2/3 of the Pu–Pu pairs at 4.03 Å, 2/3 at 6.98 Å, 2/3 of the Gd–Gd pairs at 4.03 Å and all of the Gd–Pu pairs at 7.74 Å)", "energy_meV_per_magnetic_atom": -31}, {"order": "spins opposed in none of the Pu–Pu pairs at 4.03 Å, none at 6.98 Å, 2/3 of the Gd–Gd pairs at 4.03 Å and half of the Gd–Pu pairs at 7.74 Å", "energy_meV_per_magnetic_atom": -31}, {"order": "Gd opposed to Pu (spins opposed in none of the Pu–Pu pairs at 4.03 Å, none at 6.98 Å, none of the Gd–Gd pairs at 4.03 Å and all of the Gd–Pu pairs at 7.74 Å)", "energy_meV_per_magnetic_atom": 0.0}, {"order": "parallel spins", "energy_meV_per_magnetic_atom": 0}]}, "structure": {"cell": {"a": 4.045, "c": 15.452}, "sites": [["Gd", "1a", 0, 0, 0], ["Pu", "1b", 0, 0, 0.5], ["H", "1c", "1/3", "2/3", 0], ["H", "1f", "2/3", "1/3", 0.5], ["I", "2h", "1/3", "2/3", 0.3604], ["I", "2i", "2/3", "1/3", 0.1368]], "relaxed_in": "r²SCAN+rVV10", "starting_structure": "a calculated one from the Open Quantum Materials Database"}, "ground_state": {"method": "r²SCAN+rVV10", "program": "dft", "energy_above_hull_meV_per_atom": 0}, "notes_on_the_results": {"notes": ["By their coarse meshes of k-points, the list's energies can be several meV off.", "Pu spins are opposed in 2/3 of the Pu–Pu pairs at 4.04 Å. Gd spins are opposed in 2/3 of the Gd–Gd pairs at 4.04 Å. The spins form alternating (102) layers, 3.2 Å apart.", "This is the lowest state found from eight collinear starts. The list's distances and energies, per Gd or Pu atom, are from rougher runs with fewer k-points, on the structure to which parallel spins first relaxed. With the two compared states relaxed and with the full k-points, this state lies 1.7 meV per Gd or Pu atom below parallel spins. The list leaves out further states, from −22 up. In the list, the states at 0.0 and 0 are metals.", "Parallel spins gain 31 meV per Gd or Pu atom by a distortion that changes the crystal's symmetry, to which an opposed order led, and the comparison allows for that. Much of that gain may come from another filling of the f orbitals, and not from the atoms' moves.", "In its magnetic order, a distortion shifts atoms by up to 0.01 Å, which is averaged out in the structure that is given.", "The list is from before parallel spins gained 31 meV per Gd or Pu atom, so its differences hold much of that gain, and aren't couplings of the spins.", "Its bands and formation energy have no values with spin–orbit coupling, since the further runs for that didn't find the crystal's gap again, even without the coupling.", "The sizes of their spin moments in μB with the coupling, and in brackets without it, are: Gd 6.87 (6.90), Pu 4.21 (4.39)."]}}